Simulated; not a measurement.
{"formula": "RbTlPuSe3", "space_group": "P2_1/m", "property": "Bader charges", "method": {"name": "r²SCAN+rVV10, with Bader's analysis of the density", "program": "our DFT code", "known_error": "In our tests on over 100 crystals, our DFT code's and VASP's mean charges of an element differed by 0.01 e in the median, and by about 0.3 e at most, in perchlorates, where our DFT code's match a calculation with all the electrons."}, "notes": ["Sites are numbered by element in the order of the structure's list, and are given only where an element's atoms differ by 0.05 e or more.", "A Bader charge is not an oxidation state: in a salt it's usually smaller, and in an alloy it also counts how the atoms share the space.", "Our own script averages the atoms' charges, and gives any maximum of the density on a bond between two like atoms of a non-metal or metalloid to those atoms.", "The values leave out spin–orbit coupling.", "The remaining notes are on the crystal's structure and ground state.", "A partly filled 5f shell has several states in r²SCAN, and a calculation can end in one that is up to 0.1 eV per atom above the lowest, with another gap and another ranking of the magnetic orders.", "r²SCAN puts the filled 5f levels of plutonium too high and the empty ones too low, so the real gap may be much wider than r²SCAN's.", "r²SCAN+rVV10 can choose the wrong magnetic order, or give one to a crystal that really has none."], "caution": "The crystal's structure or ground state is in some doubt; see the notes after the results.", "structure": {"cell": {"a": 8.485, "b": 4.304, "c": 10.441, "beta": 95.08}, "sites": [["Rb", "2e", 0.0901, 0.25, 0.1802], ["Tl", "2e", 0.7542, 0.25, 0.5052], ["Pu", "2e", 0.4125, 0.25, 0.8315], ["Se", "2e", 0.1392, 0.25, 0.6763], ["Se", "2e", 0.4708, 0.25, 0.3072], ["Se", "2e", 0.6968, 0.25, 0.0105]], "relaxed_in": "r²SCAN+rVV10", "starting_structure": "a calculated one from the Alexandria database"}, "values": {"mean_charges_e": {"Rb": 0.8, "Tl": 0.51, "Pu": 1.81, "Se": -1.04}, "charges_of_unlike_sites_e": {"Se1": -0.98, "Se2": -1.0, "Se3": -1.13}, "mean_basin_volumes_Å3": {"Rb": 28.9, "Tl": 32.5, "Pu": 20.6, "Se": 36.0}}, "ground_state": {"method": "r²SCAN+rVV10", "program": "our DFT code", "energy_above_hull_meV_per_atom": 31, "magnetic_order": "antiferromagnetic"}, "notes_on_the_results": {"notes": ["The remaining notes are on the crystal's structure and ground state.", "The ground state's moments on plutonium are the spins alone, without the orbital moments that spin–orbit coupling brings. The real moments on plutonium, and their order, may be quite different, or they may vanish.", "The ground state's band edges weren't searched for again with spin–orbit coupling, so its gap with that may be too wide."]}, "run_times": {"this_property": ["Our DFT code, r²SCAN+rVV10 single point with Bader charges (24 atoms, 60 k-points, spin-polarised): 1.9 min on 16 vCPUs (Intel Xeon)."]}}